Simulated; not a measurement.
{"material": "amorphous Ge₂₆Sn₅Se₆₉", "family": "selector and phase-change alloys", "design": {"base": "Se", "second": "Ge", "second_percent": 26, "third": "Sn", "third_percent": 5, "fourth": null, "fourth_percent": 0}, "nominal_atomic_percent": {"Ge": 26.0, "Se": 69.0, "Sn": 5.0}, "method": "A learned potential (a NEP) cooled 6 melts of about 100 atoms (starting temperature 1200 K) at 0.7 K/ps, under 0.3 GPa, and another, PET-MAD, annealed them. r²SCAN+rVV10 then relaxed each glass's atoms and volume at 0 K. The melts were cooled under a load, which was chosen to bring six trial glasses near their measured densities. So fast a quench leaves more disorder than a real glass has, and the composition may really crystallise or unmix. VASP then calculated the cells in r²SCAN+rVV10 at one k-point, without spin. A learned potential proposes how the ions follow a strain or a field, and directions in which it slides are pinned. That can leave one cell's modulus a fifth too high. The moduli are Voigt's averages, an upper bound. Neighbours are counted within 0.4 Å of the sum of their covalent radii but not across four-membered rings, and their means are over the atoms. The mean bond length averages each kind of bond's median. The formation energy is from the elements' crystals and molecules, with no correction. The electrons' responses are plain r²SCAN's. The spectrum is of independent electrons on a finer mesh, with the empty bands raised by HSE06's shift. Tauc's line is fitted where α is 100,000 to 400,000 per cm. The index is at 1550 nm, from that spectrum alone. The index leaves out the defects' absorption, below the Tauc gap or under 0.25 eV in r²SCAN. A nearly gapless cell's index can be a fifth from the others'.", "check_against_measurements": {"summary": "Against measurements on chalcogenide films and glasses, this method's mean error, and its root-mean-square error in a change, were: density 3% low and 4% (32 cases, and 1 with no value); Young's modulus 14% low and 20% (32 cases); index 7% high and 11% (18 cases); dielectric constant κ 4% high and 24% (8 cases, and 2 with no value); Tauc gap 22% low and 29% (27 cases). Over amorphous materials of all sorts, they were 1% high and 2% for 50 bond lengths, and 1% high and 13% for 53 coordination numbers. Between like materials the Tauc gap did no better than predicting no change. There were too few cases to judge dielectric constant κ. No formation energy or thermal conductivity was compared.", "properties": {"density": {"bar": "met", "least_change_taken_as_resolved": "10%"}, "Young's modulus": {"bar": "missed, with an error in a change of 20%, against a bar of 13% and 44% for predicting no change", "least_change_taken_as_resolved": "22%"}, "refractive index": {"bar": "missed, with an error in a change of 11%, against a bar of 3.5% and 22% for predicting no change", "least_change_taken_as_resolved": "13%"}, "mean bond length": {"bar": "missed, with an error in a change of 2.7% among films, against a bar of 2% and 22% for predicting no change", "least_change_taken_as_resolved": "4%"}, "mean coordination number": {"bar": "missed, with an error in a change of 13% (15% among films), against a bar of 10% and 69% for predicting no change", "least_change_taken_as_resolved": "17%"}}, "failed": {"Tauc gap, between like materials": "an error in a change of 29%, against a bar of 9% and 24% for predicting no change"}}, "remarks": ["Tauc's line is fitted to the cells' mean r²SCAN spectrum of independent electrons, raised by that much, where α is 100,000 to 400,000 cm⁻¹."], "density_g_per_cm3": {"mean": 4.328, "standard_error": 0.055, "cells": 6}, "youngs_modulus_gpa": {"mean": 16.536, "standard_error": 1.288, "cells": 6}, "refractive_index": {"mean": 2.554, "standard_error": 0.046, "cells": 4}, "static_dielectric_constant": {"mean": 9.485, "standard_error": 0.682, "cells": 4}, "tauc_gap_ev": {"mean": 1.61, "standard_error": 0.032, "cells": 4}, "mean_coordination": {"mean": 2.6, "standard_error": 0.009, "cells": 6}, "mean_bond_length_angstrom": {"mean": 2.409, "standard_error": 0.002, "cells": 6}, "formation_energy_ev_per_atom": {"mean": -0.201, "standard_error": 0.004, "cells": 6}, "neighbours": {"Ge": {"Se": {"number": 3.955, "median_distance_angstrom": 2.382}}, "Se": {"Ge": {"number": 1.49, "median_distance_angstrom": 2.382}, "Se": {"number": 0.285, "median_distance_angstrom": 2.357}, "Sn": {"number": 0.251, "median_distance_angstrom": 2.598}}, "Sn": {"Se": {"number": 3.467, "median_distance_angstrom": 2.598}}}, "spectrum": {"note": "Near and below the gap it includes the defect states that so fast a quench leaves.", "photon_energy_ev": [0.6, 1.1, 1.6, 2.1, 2.6, 3.1, 3.6, 4.1, 4.6], "epsilon_2": [0.0, 0.0, 0.085, 1.197, 3.07, 5.198, 5.919, 5.772, 6.221]}, "notes_on_the_results": {"remarks": ["HSE06's highest filled and lowest empty levels at Γ, which may be a defect's, lie 1.78, 1.43, 1.29, 1.89 eV apart in the cells. It puts the six levels on each side of the gap 0.57 eV further apart, on average, than r²SCAN does.", "The cells' own indices are 2.608, 2.651, 2.451, 2.500, and those cells' mean density is 4.353 g/cm³."]}, "run_times": ["melt and quench on a learned NEP in LAMMPS, and an anneal on PET-MAD-S 1.6, 6 runs (100 atoms): 785 to 1,139 s each on 4 vCPUs (AMD EPYC, Intel Xeon).", "r²SCAN+rVV10 relaxation in VASP, 6 runs (100 atoms): 643 to 2,071 s each on 16 vCPUs (AMD EPYC, Intel Xeon).", "r²SCAN response to a field in VASP, 4 runs (100 atoms): 976 to 2,341 s each on 16 vCPUs (AMD EPYC, Intel Xeon).", "r²SCAN+rVV10 force constants in VASP, 4 runs (100 atoms): 427 to 822 s each on 16 vCPUs (AMD EPYC, Intel Xeon).", "r²SCAN+rVV10 elastic constants in VASP, 6 runs (100 atoms): 734 to 1,000 s each on 16 vCPUs (AMD EPYC, Intel Xeon).", "HSE06 levels in VASP, 4 runs (100 atoms): 191 to 368 s each on 16 vCPUs (AMD EPYC, Intel Xeon).", "r²SCAN optical spectrum in VASP, 4 runs (100 atoms): 358 to 780 s each on 16 vCPUs (AMD EPYC, Intel Xeon)."]}